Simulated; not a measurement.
{"material": "amorphous Zr₀.₆Mg₀.₄O₁.₆ on Si", "family": "amorphous insulators on silicon, germanium and other cubic channels", "design": {"channel": "Si", "host": "Zr", "guest": "Mg", "share": 0.4, "nitrogen": 0}, "what": "one periodic stack of amorphous Zr₀.₆Mg₀.₄O₁.₆ and Si(001), with two interfaces", "formula": "Mg18Zr27O88Si88", "method": "A stack is periodic, with two abrupt interfaces on Si(001), and has no native oxide, interlayer, hydrogen or fixed charge. The insulator has just enough extra anions to take the electrons of the faces' cut bonds. The insulator was melted and quenched between the faces by the learned potential PET-MAD, with every mass set to 25 u, under restraints that keep the channel whole, its back bonds free of anions, the anions apart and the film unpolarised. Then r²SCAN relaxed it for up to about eight steps at one k-point, with the channel's inner planes held, and lined up the two sides by the potentials at their atoms. The insulator's edges are medians over 6 cells of the glass alone, which PET-MAD quenched and r²SCAN relaxed. They are from PBE0 with 1/ε∞ of exact exchange, in one snapshot of PET-MAD's zero-point and 300 K vibrations. The channel's edges are HSE06's at r²SCAN's lattice, with the valence edge raised as spin–orbit coupling raises r²SCAN's. The code is our DFT code, but for the channel's lattice and spin–orbit shift and the glass's ε∞, which are VASP's.", "check_against_measurements": {"summary": "This method failed its check, against internal photoemission from one group on 12 channels and photoemission from seven groups on silicon. Between channels, a change in the insulator's conduction edge over the channel's valence edge was 0.68 eV off (root mean square), where 0.5 was allowed and predicting no change gives 0.70. A change of insulator was 0.69 eV off for electrons, against 0.64, and 0.87 for holes, against 0.92. Without silica, both were about twice as far off as predicting no change. Against internal photoemission, the conduction edges of insulators other than silica lay 0.5 eV too low on silicon, on average, and 0.5 eV too high on germanium. Barriers for holes were 0.7 eV too high on average, and Al₂O₃'s and HfO₂'s on silicon 0.9 to 2.3 eV too high. Nine of the alloy channels weren't compared, SiGe among them. The channel's gap, which the barrier for electrons subtracts, is unchecked, as are the density, the permittivity and the bonds.", "properties": {}}, "caveats": ["The potential feels no long-range field, and it sets where the ions near the interface end up, and so the interface's dipole. Melting eight pairs again in r²SCAN moved their mean barriers by up to 0.7 eV, and the standard errors leave that out.", "A stack has a gap if r²SCAN gives it over 0.3 eV at its one k-point. The others are averaged in, and the mean is unsound if they are the majority.", "By our own rule, a cell is partly crystallised if its cations' strongest Bragg peak is over half a perfect crystal's. Glassy ones have 0.15 to 0.4 of it, and some lie between.", "The hybrid's gaps of these glasses can miss those of real films by about 2 eV either way. Silica's is 9.9 eV against a measured 8.9 (Afanas'ev and Stesmans, 2000)."], "why_null": "On silicon, melts by this potential put the conduction edges of Al₂O₃, AlN and ZrO₂ 0.9 to 1.7 eV below those from internal photoemission, so such melts' barriers are left null where the cations are mostly Al or mostly Zr.", "against_photoemission": "This very pair wasn't compared. In the check's ZrO₂ on Si, the insulator's conduction edge over the channel's valence edge is 0.57 eV below the median of 3 series of measurements (whose values span 1.0 eV), and the barrier for holes is 0.30 eV above the median of 3 series of measurements (whose values span 0.6 eV). This design may miss by another amount.", "this_stack": {"electron_barrier_ev": null, "hole_barrier_ev": null, "r2scan_gap_at_one_k_point_ev": 1.276}, "mean_of_all_stacks": {"electron_barrier_ev": null, "hole_barrier_ev": null, "percent_with_a_gap": 100.0}, "partly_crystallised": false, "strongest_bragg_peak_of_the_cations": 0.316, "mean_atom_of_the_channel_faces": {"bonds_to_insulator_anions": 2.062, "bonds_to_insulator_cations": 0.0, "bonds_along_the_face": 0.0, "share_with_under_four_bonds": 0.0}, "largest_force_left_ev_angstrom": 0.069, "quench_ps": 14.4, "structure_from_learned_potential": {"lattice_angstrom": [[10.88, 0.0, 0.0], [0.0, 10.88, 0.0], [0.0, 0.0, 29.523]], "sites_fractional": [["Si", 0.9778, 0.9691, 0.4581], ["Si", 0.2613, 0.253, 0.4727], ["Si", 0.028, 0.5221, 0.459], ["Si", 0.2257, 0.7416, 0.4649], ["Si", 0.5334, 0.0209, 0.4651], ["Si", 0.7447, 0.2365, 0.4547], ["Si", 0.5334, 0.5247, 0.4617], ["Si", 0.7566, 0.7472, 0.4618], ["Si", 0.1337, 0.3672, 0.419], ["Si", 0.3805, 0.1292, 0.4211], ["Si", 0.1268, 0.8726, 0.4134], ["Si", 0.3748, 0.6278, 0.4207], ["Si", 0.6271, 0.3783, 0.4137], ["Si", 0.8829, 0.1218, 0.4128], ["Si", 0.6265, 0.8716, 0.4173], ["Si", 0.8814, 0.6262, 0.4144], ["Si", 0.0049, 0.2535, 0.3693], ["Si", 0.2555, 0.0042, 0.3714], ["Si", 0.0014, 0.751, 0.3673], ["Si", 0.2536, 0.4993, 0.3717], ["Si", 0.4995, 0.2495, 0.3698], ["Si", 0.749, 0.9978, 0.369], ["Si", 0.4965, 0.7507, 0.3709], ["Si", 0.7544, 0.5018, 0.3686], ["Si", 0.125, 0.125, 0.3225], ["Si", 0.375, 0.375, 0.3225], ["Si", 0.125, 0.625, 0.3225], ["Si", 0.375, 0.875, 0.3225], ["Si", 0.625, 0.125, 0.3225], ["Si", 0.875, 0.375, 0.3225], ["Si", 0.625, 0.625, 0.3225], ["Si", 0.875, 0.875, 0.3225], ["Si", 0.0, 0.0, 0.2764], ["Si", 0.25, 0.25, 0.2764], ["Si", 0.0, 0.5, 0.2764], ["Si", 0.25, 0.75, 0.2764], ["Si", 0.5, 0.0, 0.2764], ["Si", 0.75, 0.25, 0.2764], ["Si", 0.5, 0.5, 0.2764], ["Si", 0.75, 0.75, 0.2764], ["Si", 0.125, 0.375, 0.2303], ["Si", 0.375, 0.125, 0.2303], ["Si", 0.125, 0.875, 0.2303], ["Si", 0.375, 0.625, 0.2303], ["Si", 0.625, 0.375, 0.2303], ["Si", 0.875, 0.125, 0.2303], ["Si", 0.625, 0.875, 0.2303], ["Si", 0.875, 0.625, 0.2303], ["Si", 0.0, 0.25, 0.1843], ["Si", 0.25, 0.0, 0.1843], ["Si", 0.0, 0.75, 0.1843], ["Si", 0.25, 0.5, 0.1843], ["Si", 0.5, 0.25, 0.1843], ["Si", 0.75, 0.0, 0.1843], ["Si", 0.5, 0.75, 0.1843], ["Si", 0.75, 0.5, 0.1843], ["Si", 0.125, 0.125, 0.1382], ["Si", 0.375, 0.375, 0.1382], ["Si", 0.125, 0.625, 0.1382], ["Si", 0.375, 0.875, 0.1382], ["Si", 0.625, 0.125, 0.1382], ["Si", 0.875, 0.375, 0.1382], ["Si", 0.625, 0.625, 0.1382], ["Si", 0.875, 0.875, 0.1382], ["Si", 0.9987, 0.0016, 0.0896], ["Si", 0.2459, 0.251, 0.0911], ["Si", 0.0022, 0.4951, 0.0923], ["Si", 0.2469, 0.7563, 0.092], ["Si", 0.4997, 0.9991, 0.0944], ["Si", 0.7496, 0.2522, 0.0891], ["Si", 0.5025, 0.5015, 0.0907], ["Si", 0.7516, 0.7473, 0.0904], ["Si", 0.1117, 0.3615, 0.0424], ["Si", 0.3793, 0.1259, 0.049], ["Si", 0.129, 0.8841, 0.0425], ["Si", 0.3719, 0.6284, 0.0476], ["Si", 0.633, 0.3897, 0.0412], ["Si", 0.8689, 0.1172, 0.0412], ["Si", 0.6187, 0.8744, 0.0471], ["Si", 0.8893, 0.6273, 0.0458], ["Si", 0.9663, 0.247, 0.9876], ["Si", 0.2767, 0.9947, 0.9977], ["Si", 0.0269, 0.7379, 0.9971], ["Si", 0.2214, 0.52, 0.0075], ["Si", 0.5179, 0.2369, 0.0043], ["Si", 0.7117, 0.0156, 0.998], ["Si", 0.474, 0.7739, 0.0013], ["Si", 0.796, 0.4891, 0.9952], ["O", 0.2863, 0.6259, 0.8808], ["O", 0.7702, 0.9896, 0.566], ["O", 0.1541, 0.1816, 0.6877], ["O", 0.5358, 0.6443, 0.7028], ["Zr", 0.3264, 0.9357, 0.6517], ["O", 0.5315, 0.9958, 0.5203], ["Mg", 0.8874, 0.8616, 0.5383], ["O", 0.4315, 0.4623, 0.8066], ["O", 0.1323, 0.5457, 0.8062], ["O", 0.7137, 0.9876, 0.8457], ["Mg", 0.8701, 0.0717, 0.6203], ["O", 0.5, 0.263, 0.8562], ["Zr", 0.8389, 0.8278, 0.711], ["O", 0.7569, 0.7499, 0.5193], ["O", 0.7908, 0.518, 0.8252], ["O", 0.7471, 0.7935, 0.776], ["O", 0.0153, 0.7532, 0.5663], ["O", 0.4562, 0.8054, 0.8669], ["Zr", 0.6173, 0.8902, 0.893], ["Mg", 0.3878, 0.4356, 0.5562], ["O", 0.5174, 0.4933, 0.5156], ["O", 0.8125, 0.1312, 0.6813], ["O", 0.2091, 0.143, 0.5056], ["O", 0.687, 0.7394, 0.6035], ["O", 0.9834, 0.1808, 0.9383], ["Zr", 0.5479, 0.8133, 0.7466], ["O", 0.3634, 0.872, 0.9805], ["O", 0.781, 0.5689, 0.9495], ["Mg", 0.3521, 0.3102, 0.8199], ["O", 0.5429, 0.6584, 0.786], ["Zr", 0.6706, 0.1481, 0.5486], ["O", 0.4516, 0.8302, 0.62], ["Mg", 0.3405, 0.7747, 0.9174], ["O", 0.6641, 0.9007, 0.7004], ["O", 0.9921, 0.2981, 0.8434], ["Zr", 0.867, 0.8846, 0.8196], ["O", 0.9606, 0.1769, 0.7573], ["O", 0.2609, 0.822, 0.5087], ["O", 0.0441, 0.1192, 0.5963], ["O", 0.0357, 0.7109, 0.7067], ["O", 0.9726, 0.4455, 0.7506], ["Zr", 0.3089, 0.1731, 0.7333], ["O", 0.7083, 0.9589, 0.9473], ["O", 0.4175, 0.1589, 0.787], ["O", 0.5662, 0.0597, 0.6071], ["O", 0.3826, 0.8529, 0.7133], ["O", 0.2102, 0.8842, 0.5958], ["Zr", 0.9447, 0.5325, 0.6874], ["O", 0.216, 0.867, 0.8816], ["Mg", 0.3321, 0.7526, 0.5643], ["Mg", 0.2468, 0.5342, 0.6415], ["Mg", 0.8783, 0.1884, 0.8797], ["O", 0.3168, 0.3552, 0.6172], ["O", 0.504, 0.9417, 0.7927], ["Mg", 0.6394, 0.6263, 0.9204], ["O", 0.6458, 0.429, 0.761], ["O", 0.248, 0.066, 0.9496], ["Zr", 0.197, 0.4822, 0.9028], ["O", 0.557, 0.5197, 0.6084], ["Mg", 0.5517, 0.6789, 0.641], ["O", 0.9222, 0.9002, 0.6527], ["O", 0.4732, 0.0382, 0.8781], ["Zr", 0.45, 0.2071, 0.623], ["O", 0.3529, 0.3584, 0.7224], ["Zr", 0.8115, 0.253, 0.7292], ["Mg", 0.7258, 0.607, 0.771], ["Zr", 0.9674, 0.4728, 0.8264], ["O", 0.7331, 0.7555, 0.8847], ["O", 0.7778, 0.4804, 0.5716], ["Mg", 0.1505, 0.7189, 0.8425], ["O", 0.5512, 0.2838, 0.572], ["Zr", 0.5892, 0.1191, 0.8177], ["O", 0.5068, 0.7379, 0.5437], ["Mg", 0.1135, 0.0092, 0.9042], ["Zr", 0.0695, 0.7871, 0.6349], ["Zr", 0.1582, 0.0283, 0.5538], ["Zr", 0.1491, 0.2645, 0.6269], ["Zr", 0.2184, 0.7619, 0.7273], ["O", 0.6376, 0.1356, 0.4731], ["O", 0.9693, 0.7537, 0.844], ["O", 0.2863, 0.111, 0.6058], ["O", 0.806, 0.6424, 0.7096], ["Zr", 0.0832, 0.1524, 0.8109], ["O", 0.0206, 0.5349, 0.89], ["O", 0.2684, 0.3283, 0.8791], ["O", 0.1255, 0.6287, 0.4823], ["O", 0.1992, 0.2901, 0.7838], ["Zr", 0.3697, 0.1822, 0.9042], ["O", 0.0523, 0.3849, 0.5865], ["Mg", 0.8985, 0.6822, 0.9056], ["O", 0.5638, 0.5247, 0.8781], ["O", 0.2751, 0.4577, 0.9618], ["Zr", 0.3353, 0.9402, 0.832], ["O", 0.7919, 0.2633, 0.5063], ["O", 0.9422, 0.9235, 0.7568], ["O", 0.1312, 0.6285, 0.9847], ["O", 0.8688, 0.8684, 0.4664], ["O", 0.2519, 0.8012, 0.7944], ["O", 0.7887, 0.2332, 0.5931], ["O", 0.8186, 0.3953, 0.6745], ["O", 0.0127, 0.9864, 0.5126], ["Zr", 0.6246, 0.4072, 0.8341], ["O", 0.7287, 0.2473, 0.8438], ["Mg", 0.8953, 0.3504, 0.5505], ["O", 0.2323, 0.0971, 0.8564], ["Zr", 0.1763, 0.4455, 0.7469], ["O", 0.583, 0.2714, 0.6647], ["O", 0.3151, 0.3575, 0.504], ["O", 0.2521, 0.5795, 0.5732], ["O", 0.975, 0.0377, 0.8524], ["O", 0.1902, 0.0501, 0.7667], ["Zr", 0.4777, 0.5035, 0.7416], ["Mg", 0.4454, 0.6265, 0.8423], ["Mg", 0.0515, 0.0429, 0.7179], ["O", 0.6683, 0.1543, 0.7549], ["O", 0.9747, 0.476, 0.5083], ["O", 0.4182, 0.0897, 0.6833], ["O", 0.5214, 0.7339, 0.9507], ["O", 0.9779, 0.7897, 0.9499], ["O", 0.652, 0.6179, 0.47], ["O", 0.0168, 0.6009, 0.6278], ["Mg", 0.626, 0.0841, 0.6901], ["O", 0.6245, 0.1365, 0.9927], ["O", 0.242, 0.7122, 0.6562], ["Zr", 0.6493, 0.6083, 0.5484], ["O", 0.8767, 0.3674, 0.9804], ["Zr", 0.6872, 0.3821, 0.6216], ["O", 0.1594, 0.9168, 0.6851], ["Zr", 0.0688, 0.5709, 0.56], ["Zr", 0.5961, 0.8793, 0.5756], ["O", 0.4484, 0.2593, 0.9565], ["O", 0.2921, 0.5883, 0.7335], ["O", 0.1253, 0.4364, 0.679]]}, "structure_after_r2scan": {"lattice_angstrom": [[10.88, 0.0, 0.0], [0.0, 10.88, 0.0], [0.0, 0.0, 29.523]], "sites_fractional": [["Si", 0.9709, 0.9665, 0.4552], ["Si", 0.2575, 0.25, 0.4707], ["Si", 0.0261, 0.5242, 0.4588], ["Si", 0.2204, 0.7462, 0.4645], ["Si", 0.5323, 0.0208, 0.4633], ["Si", 0.7421, 0.2364, 0.4536], ["Si", 0.5294, 0.5242, 0.4615], ["Si", 0.7509, 0.7454, 0.4613], ["Si", 0.1306, 0.3678, 0.4192], ["Si", 0.3797, 0.1286, 0.4205], ["Si", 0.1236, 0.8735, 0.412], ["Si", 0.3726, 0.6307, 0.4215], ["Si", 0.6239, 0.3785, 0.4136], ["Si", 0.8802, 0.1233, 0.4118], ["Si", 0.6239, 0.8709, 0.4165], ["Si", 0.8787, 0.6257, 0.4146], ["Si", 0.0043, 0.2538, 0.3687], ["Si", 0.2549, 0.0044, 0.3706], ["Si", 0.9992, 0.7487, 0.3668], ["Si", 0.2526, 0.4997, 0.3718], ["Si", 0.4992, 0.2484, 0.3692], ["Si", 0.7476, 0.997, 0.3684], ["Si", 0.4953, 0.7499, 0.3703], ["Si", 0.7531, 0.501, 0.3683], ["Si", 0.125, 0.125, 0.3225], ["Si", 0.375, 0.375, 0.3225], ["Si", 0.125, 0.625, 0.3225], ["Si", 0.375, 0.875, 0.3225], ["Si", 0.625, 0.125, 0.3225], ["Si", 0.875, 0.375, 0.3225], ["Si", 0.625, 0.625, 0.3225], ["Si", 0.875, 0.875, 0.3225], ["Si", 0.0, 0.0, 0.2764], ["Si", 0.25, 0.25, 0.2764], ["Si", 0.0, 0.5, 0.2764], ["Si", 0.25, 0.75, 0.2764], ["Si", 0.5, 0.0, 0.2764], ["Si", 0.75, 0.25, 0.2764], ["Si", 0.5, 0.5, 0.2764], ["Si", 0.75, 0.75, 0.2764], ["Si", 0.125, 0.375, 0.2303], ["Si", 0.375, 0.125, 0.2303], ["Si", 0.125, 0.875, 0.2303], ["Si", 0.375, 0.625, 0.2303], ["Si", 0.625, 0.375, 0.2303], ["Si", 0.875, 0.125, 0.2303], ["Si", 0.625, 0.875, 0.2303], ["Si", 0.875, 0.625, 0.2303], ["Si", 0.0, 0.25, 0.1843], ["Si", 0.25, 0.0, 0.1843], ["Si", 0.0, 0.75, 0.1843], ["Si", 0.25, 0.5, 0.1843], ["Si", 0.5, 0.25, 0.1843], ["Si", 0.75, 0.0, 0.1843], ["Si", 0.5, 0.75, 0.1843], ["Si", 0.75, 0.5, 0.1843], ["Si", 0.125, 0.125, 0.1382], ["Si", 0.375, 0.375, 0.1382], ["Si", 0.125, 0.625, 0.1382], ["Si", 0.375, 0.875, 0.1382], ["Si", 0.625, 0.125, 0.1382], ["Si", 0.875, 0.375, 0.1382], ["Si", 0.625, 0.625, 0.1382], ["Si", 0.875, 0.875, 0.1382], ["Si", 0.9979, 0.0018, 0.0901], ["Si", 0.2451, 0.2519, 0.0909], ["Si", 0.0019, 0.4946, 0.0922], ["Si", 0.2469, 0.7561, 0.0918], ["Si", 0.4994, 0.9994, 0.0943], ["Si", 0.7491, 0.2518, 0.0892], ["Si", 0.5018, 0.5018, 0.0909], ["Si", 0.7515, 0.7469, 0.0906], ["Si", 0.1115, 0.3622, 0.0415], ["Si", 0.3779, 0.1264, 0.049], ["Si", 0.1265, 0.8844, 0.0428], ["Si", 0.3707, 0.6267, 0.047], ["Si", 0.6305, 0.3886, 0.0414], ["Si", 0.868, 0.1163, 0.0414], ["Si", 0.6187, 0.874, 0.0471], ["Si", 0.8871, 0.6258, 0.0458], ["Si", 0.9639, 0.2471, 0.9884], ["Si", 0.2739, 0.9962, 0.9986], ["Si", 0.0245, 0.7371, 0.9979], ["Si", 0.2205, 0.5201, 0.0059], ["Si", 0.5168, 0.2357, 0.0044], ["Si", 0.71, 0.0159, 0.9983], ["Si", 0.471, 0.7757, 0.0022], ["Si", 0.7922, 0.4864, 0.9963], ["O", 0.2793, 0.6297, 0.8819], ["O", 0.7659, 0.988, 0.5646], ["O", 0.1443, 0.1901, 0.6812], ["O", 0.5254, 0.6509, 0.7034], ["Zr", 0.3221, 0.9371, 0.6507], ["O", 0.5279, 0.9939, 0.5186], ["Mg", 0.8827, 0.8622, 0.5367], ["O", 0.423, 0.4644, 0.8075], ["O", 0.1288, 0.5434, 0.8146], ["O", 0.7063, 0.988, 0.8454], ["Mg", 0.8677, 0.067, 0.6181], ["O", 0.4921, 0.2616, 0.8552], ["Zr", 0.8348, 0.8308, 0.7114], ["O", 0.7498, 0.7513, 0.5189], ["O", 0.7797, 0.5201, 0.8276], ["O", 0.7415, 0.7978, 0.7762], ["O", 0.0112, 0.7559, 0.5657], ["O", 0.4487, 0.806, 0.8682], ["Zr", 0.6121, 0.892, 0.8941], ["Mg", 0.3767, 0.435, 0.5548], ["O", 0.5104, 0.4928, 0.5154], ["O", 0.8096, 0.1286, 0.6797], ["O", 0.2072, 0.1355, 0.5024], ["O", 0.682, 0.7401, 0.6023], ["O", 0.9815, 0.1807, 0.9388], ["Zr", 0.5411, 0.8168, 0.7468], ["O", 0.3612, 0.8743, 0.9817], ["O", 0.7729, 0.5661, 0.9506], ["Mg", 0.3452, 0.3099, 0.8195], ["O", 0.5367, 0.6635, 0.7872], ["Zr", 0.6691, 0.1474, 0.5475], ["O", 0.4472, 0.8292, 0.6199], ["Mg", 0.334, 0.7732, 0.9196], ["O", 0.6566, 0.9019, 0.7005], ["O", 0.9862, 0.2991, 0.8441], ["Zr", 0.861, 0.8894, 0.8197], ["O", 0.9536, 0.1861, 0.7559], ["O", 0.2494, 0.8298, 0.5095], ["O", 0.044, 0.0993, 0.5907], ["O", 0.0238, 0.7215, 0.7072], ["O", 0.9662, 0.4655, 0.7552], ["Zr", 0.2996, 0.1863, 0.7306], ["O", 0.7088, 0.9608, 0.947], ["O", 0.4163, 0.1715, 0.7813], ["O", 0.5636, 0.0575, 0.6061], ["O", 0.3746, 0.8591, 0.7134], ["O", 0.2089, 0.8763, 0.5962], ["Zr", 0.9398, 0.538, 0.6896], ["O", 0.2096, 0.8692, 0.8848], ["Mg", 0.327, 0.749, 0.5652], ["Mg", 0.2352, 0.5291, 0.6423], ["Mg", 0.8715, 0.1895, 0.8796], ["O", 0.3106, 0.349, 0.6146], ["O", 0.4938, 0.9452, 0.7931], ["Mg", 0.6317, 0.6247, 0.9215], ["O", 0.6364, 0.4341, 0.7617], ["O", 0.2446, 0.0677, 0.9502], ["Zr", 0.1882, 0.4833, 0.9001], ["O", 0.5566, 0.5196, 0.6093], ["Mg", 0.55, 0.6804, 0.6416], ["O", 0.9159, 0.9009, 0.6521], ["O", 0.4673, 0.0398, 0.8787], ["Zr", 0.4462, 0.2068, 0.6206], ["O", 0.343, 0.3741, 0.7212], ["Zr", 0.8021, 0.2518, 0.7271], ["Mg", 0.7201, 0.6108, 0.7725], ["Zr", 0.9559, 0.4739, 0.8289], ["O", 0.7236, 0.7548, 0.8864], ["O", 0.7742, 0.4804, 0.5708], ["Mg", 0.1413, 0.7239, 0.8449], ["O", 0.5512, 0.2829, 0.5709], ["Zr", 0.5811, 0.1206, 0.8163], ["O", 0.4993, 0.7363, 0.5432], ["Mg", 0.1074, 0.016, 0.9045], ["Zr", 0.064, 0.7889, 0.635], ["Zr", 0.1633, 0.0061, 0.5463], ["Zr", 0.1459, 0.2425, 0.6173], ["Zr", 0.2099, 0.7725, 0.7277], ["O", 0.6365, 0.1344, 0.4721], ["O", 0.96, 0.7567, 0.8448], ["O", 0.2877, 0.1026, 0.6003], ["O", 0.7965, 0.6476, 0.7099], ["Zr", 0.0765, 0.1562, 0.8093], ["O", 0.0085, 0.5349, 0.8928], ["O", 0.2621, 0.327, 0.8789], ["O", 0.1227, 0.6322, 0.4817], ["O", 0.1928, 0.2956, 0.7829], ["Zr", 0.3646, 0.1849, 0.9049], ["O", 0.049, 0.3814, 0.5864], ["Mg", 0.8896, 0.6825, 0.9071], ["O", 0.555, 0.524, 0.879], ["O", 0.2688, 0.4589, 0.9589], ["Zr", 0.3297, 0.937, 0.8354], ["O", 0.7902, 0.2626, 0.5052], ["O", 0.9356, 0.9309, 0.757], ["O", 0.1324, 0.6325, 0.9849], ["O", 0.8621, 0.8668, 0.4652], ["O", 0.2359, 0.8122, 0.7956], ["O", 0.7878, 0.232, 0.592], ["O", 0.8133, 0.3978, 0.6754], ["O", 0.0089, 0.9831, 0.5094], ["Zr", 0.6152, 0.4087, 0.8342], ["O", 0.7211, 0.2482, 0.8428], ["Mg", 0.8915, 0.3503, 0.5493], ["O", 0.227, 0.097, 0.8545], ["Zr", 0.1714, 0.461, 0.7517], ["O", 0.5811, 0.2678, 0.6631], ["O", 0.3068, 0.3534, 0.5038], ["O", 0.2442, 0.5786, 0.5738], ["O", 0.9694, 0.0418, 0.8517], ["O", 0.1797, 0.0642, 0.7616], ["Zr", 0.4694, 0.5104, 0.7428], ["Mg", 0.4376, 0.6273, 0.8434], ["Mg", 0.0424, 0.0516, 0.7147], ["O", 0.6628, 0.1515, 0.7536], ["O", 0.9718, 0.4789, 0.5082], ["O", 0.407, 0.0961, 0.6809], ["O", 0.516, 0.7353, 0.9513], ["O", 0.9721, 0.7881, 0.951], ["O", 0.65, 0.6149, 0.4706], ["O", 0.0072, 0.6025, 0.6278], ["Mg", 0.6198, 0.0833, 0.6882], ["O", 0.6247, 0.1378, 0.9917], ["O", 0.232, 0.7084, 0.6586], ["Zr", 0.644, 0.6078, 0.5481], ["O", 0.8715, 0.365, 0.9801], ["Zr", 0.6858, 0.3815, 0.6211], ["O", 0.1532, 0.9223, 0.6829], ["Zr", 0.0606, 0.5718, 0.5608], ["Zr", 0.5908, 0.8792, 0.5742], ["O", 0.4474, 0.2604, 0.9564], ["O", 0.2867, 0.6048, 0.7417], ["O", 0.1176, 0.4614, 0.6865]]}, "definitions": "The barrier for holes is the channel's valence edge less the insulator's, and that for electrons is the insulator's conduction edge less the channel's. By our own rule, the glass's valence edge passes over one filled level for every 20 anions, which in oxides usually puts it 0.2 to 0.7 eV under the highest, and with nitrogen can put it further. Its conduction edge passes over up to as many empty levels that are spread over fewer than ten atoms.", "run_times": ["r²SCAN and HSE06 on the channel's crystal in our DFT code (8 atoms): 26 s on 16 vCPUs (Intel Xeon).", "melt, quench and vibrations of the glass with PET-MAD, 6 runs (104 atoms): 2,075 to 2,590 s each on 4 vCPUs (AMD EPYC).", "r²SCAN relaxation of the glass in our DFT code, 6 runs (104 atoms): 105 to 315 s each on 16 vCPUs (AMD EPYC, Intel Xeon).", "levels of the glass in our DFT code, once with HSE06 and twice with dielectric-dependent PBE0, 6 runs (104 atoms): 206 to 474 s each on 16 vCPUs (AMD EPYC, Intel Xeon).", "melt and quench of the insulator on the channel with PET-MAD, 10 runs (221 atoms): 810 to 1,587 s each on 16 vCPUs (AMD EPYC, Intel Xeon).", "r²SCAN relaxation of the stack in our DFT code, 10 runs (221 atoms): 81 to 308 s each on 16 vCPUs (AMD EPYC, Intel Xeon)."]}